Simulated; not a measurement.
{"material": "amorphous SiO₂/largely crystalline HfO₂ with an oxide layer of 75% Ho and 25% Nb", "family": "dipole layers between amorphous silica and largely crystalline hafnia", "design": {"dopant": "Nb", "codopant": "Ho", "share": 75}, "added_cations_1e14_per_cm2": {"Ho": 5.44, "Nb": 1.81}, "method": "Learned potentials made this structure. NEP89 quenched the two films, and PET-MAD relaxed them, and then, with every mass set to 25 u, melted the middle of the stack at 5000 K, held it at 3200 K for 4.5 ps, cooled it to 1400 K in 9 ps and then to 100 K, and relaxed it. r²SCAN in our DFT code at 500 eV (PAW, Γ point, dipole correction) then relaxed it for up to 12 steps, towards 0.12 eV/Å. Atoms tagged 0 stayed where the potentials put them, and those tagged 2 moved as one body. The undoped stacks' and crystalline oxides' values were calculated beforehand in our DFT code, with the same PAW files. A threshold shift is the vacuum step of a blank, which is the same stack with a layer of HfO₂, less this stack's. The learned potential is poor for open 4f shells, so it melted Y in place of Ho, and only the DFT relaxation tells the two apart. There Ho is trivalent, with its 4f electrons held in the core, so their levels are left out of the gap.", "check_against_measurements": "This method missed its check: for six elements, differences between mean shifts were 0.32 V off, where 0.25 was allowed and predicting no change gives 0.44. That supports a large change's direction, and not its size. The other quantities are unchecked. No measured shift was compared for Ho. No measured shift was compared for Nb.", "limits": "There is no silicon channel, gate metal or fixed charge, and the layer was put at the interface by hand. The potentials have no explicit long-range electrostatics. PET-MAD's energies favour large dipoles more than r²SCAN's do, so it probably exaggerates differences between layers. The slab's free faces can set its gap. The melt's height is fixed by an assumed volume for each oxide, which the added thickness mostly repeats.", "note": "This is one small glass. Its step scatters from glass to glass by 0.6 to 1.2 V, depending on the layer, so only the mean of many is a prediction. A state's shares are as our DFT code divides it among the atoms, and another division would give other shares.", "caution": "Some of these results are doubtful; see the notes after them.", "zero_of_the_shifts": "The blank only adds HfO₂ to HfO₂, which should shift nothing, yet its vacuum step lies 0.26 ± 0.05 V from that of the stack with no layer, for an unknown cause. So the zero of these shifts is unsure by about that much, and those from the blank were mostly more negative than the measured ones.", "threshold_shift_of_all_cells_V": {"mean": -0.393, "standard_error": 0.077, "cells": 127, "mean_from_the_stack_with_no_layer": -0.137}, "r2SCAN": {"vacuum_step_hafnia_less_silica_eV": -1.044, "slab_gap_eV": 3.893, "highest_filled_state_shares": {"Si": 0.0, "O": 0.95, "Hf": 0.05, "Nb": 0.0, "Ho": 0.0}, "lowest_empty_state_shares": {"Si": 0.02, "O": 0.32, "Hf": 0.01, "Nb": 0.63, "Ho": 0.02}, "threshold_shift_V": -0.429, "largest_force_left_eV_per_angstrom": 0.145, "dopants": {"Ho": {"effective_coordination_number": 5.63, "oxygen_bond_angstrom": 2.259, "share_of_its_oxygens_on_Si": 0.56, "share_of_its_oxygens_on_Hf": 0.44}, "Nb": {"effective_coordination_number": 4.14, "oxygen_bond_angstrom": 1.893, "share_of_its_oxygens_on_Si": 0.22, "share_of_its_oxygens_on_Hf": 0.44}}, "Si_O_Si_bridges": 41, "oxygens_on_one_Si": 14, "O_O_bonds": 0}, "structure_from_the_learned_potentials": {"cell_angstrom": [10.5, 10.5, 29.0], "elements": "Si Si O O O O O Si O O Si O O O Si O O O Si O O Si Si O O O O Si O O O O Si O Si O Si O Si O O O O O Si O Si Si Si O O Si Si O O O O O O Si O O O O O Si O Si Si O Si O O O O Hf O Hf Hf Hf O O O O O O Hf Hf Hf O O O Hf Hf Hf O O O O O Hf O O O O Hf Hf O O Hf O Hf O O O Hf Hf O O O Hf Hf O O Hf O Hf Hf O Hf O Hf O O O O O O O O O O O O Nb Ho Nb O O O Ho O O O O O Ho Ho O O O O Ho Ho O O", "tags": "0001110101000000110010010001101100011110110111111000000001011011000101102221221221121121121221121121222211112222121212121211112221221111111122221111111111111111111111", "positions_angstrom": [[7.484, 8.54, 6.113], [7.099, 0.85, 6.102], [1.597, 6.34, 5.771], [6.773, 8.482, 16.918], [5.768, 3.648, 11.949], [6.577, 0.153, 9.6], [4.735, 9.194, 8.78], [2.52, 10.141, 11.164], [6.748, 2.186, 5.236], [1.286, 10.023, 12.175], [2.865, 2.581, 6.238], [6.34, 3.605, 7.346], [8.898, 7.745, 6.16], [1.711, 3.65, 5.802], [1.023, 4.974, 6.413], [5.766, 0.5, 7.002], [3.132, 4.708, 11.894], [8.137, 4.275, 12.164], [5.43, 6.338, 5.877], [4.28, 2.982, 5.598], [7.766, 2.199, 10.554], [6.027, 9.98, 8.252], [9.657, 0.68, 7.932], [9.704, 7.177, 16.044], [5.428, 6.012, 7.492], [2.886, 7.628, 7.728], [1.308, 4.886, 8.015], [4.148, 3.451, 11.693], [1.318, 6.316, 10.395], [9.919, 5.189, 6.221], [7.906, 10.29, 14.558], [2.163, 6.909, 12.952], [6.574, 5.019, 8.129], [10.076, 2.051, 8.726], [5.82, 3.424, 5.805], [1.562, 3.171, 9.913], [6.806, 0.975, 14.752], [3.647, 2.293, 12.75], [5.48, 6.854, 14.64], [6.456, 7.503, 5.447], [2.651, 0.911, 10.158], [9.841, 4.677, 9.584], [7.07, 8.876, 7.661], [6.16, 6.053, 15.94], [7.175, 3.665, 10.999], [6.724, 4.623, 9.723], [1.85, 5.806, 11.852], [4.182, 0.805, 13.342], [7.978, 0.58, 10.293], [3.097, 2.569, 7.838], [2.08, 8.963, 5.642], [1.762, 10.338, 6.472], [2.645, 7.499, 6.123], [8.332, 1.097, 7.122], [2.472, 10.2, 7.916], [7.482, 9.965, 5.302], [10.321, 6.966, 8.172], [2.596, 8.854, 10.162], [4.007, 6.961, 5.434], [10.313, 6.301, 9.714], [3.821, 10.161, 12.186], [2.395, 1.121, 5.718], [9.139, 10.432, 9.277], [4.156, 2.99, 10.147], [0.201, 0.15, 6.802], [9.241, 6.435, 7.05], [7.943, 5.784, 7.742], [0.369, 3.616, 8.936], [3.154, 8.936, 8.65], [9.211, 7.031, 10.61], [2.864, 2.338, 9.438], [5.884, 4.93, 5.149], [5.564, 4.388, 21.834], [5.566, 7.888, 21.828], [8.092, 0.894, 22.028], [0.621, 9.402, 16.91], [8.089, 7.892, 22.025], [4.308, 0.888, 23.412], [4.226, 0.436, 19.987], [9.557, 4.39, 23.424], [2.838, 7.885, 22.019], [8.16, 4.97, 17.521], [2.503, 8.627, 16.586], [0.317, 0.901, 21.83], [0.57, 4.273, 14.927], [1.382, 6.297, 20.244], [4.309, 4.386, 23.417], [6.492, 6.613, 17.856], [7.846, 9.511, 18.55], [5.598, 2.64, 23.791], [4.579, 7.309, 18.069], [0.313, 4.388, 21.84], [9.558, 7.891, 23.412], [4.876, 4.077, 19.764], [8.178, 4.136, 19.384], [3.158, 2.634, 23.846], [9.038, 9.625, 16.905], [6.866, 7.44, 13.92], [0.349, 9.643, 23.774], [8.662, 4.875, 14.663], [1.726, 9.639, 22.307], [0.316, 7.887, 21.83], [2.842, 0.891, 22.021], [3.159, 9.636, 23.832], [8.106, 7.622, 18.982], [0.528, 0.918, 19.642], [10.116, 7.506, 19.857], [4.545, 8.139, 14.849], [8.408, 6.146, 23.845], [9.561, 0.892, 23.415], [5.568, 0.898, 21.832], [1.722, 2.638, 22.32], [2.825, 5.938, 16.164], [5.597, 9.639, 23.779], [4.075, 0.626, 17.998], [6.974, 6.14, 22.317], [0.863, 4.388, 19.628], [8.089, 4.391, 22.037], [0.589, 9.698, 14.95], [3.159, 6.141, 23.843], [2.59, 6.606, 17.916], [6.976, 9.643, 22.316], [6.152, 10.025, 19.566], [9.277, 8.362, 13.481], [9.827, 5.276, 16.338], [6.89, 2.886, 20.223], [4.306, 7.885, 23.407], [1.721, 6.135, 22.319], [8.41, 9.642, 23.843], [8.316, 8.424, 15.272], [0.348, 6.143, 23.791], [6.974, 2.642, 22.322], [9.561, 9.76, 19.681], [6.458, 5.511, 19.604], [0.76, 5.114, 17.77], [0.775, 7.841, 18.309], [3.199, 4.959, 19.089], [2.128, 10.137, 20.135], [9.482, 5.583, 19.942], [5.789, 0.85, 13.454], [8.41, 2.641, 23.851], [5.597, 6.14, 23.784], [0.35, 2.638, 23.794], [2.838, 4.387, 22.034], [4.485, 2.266, 16.777], [2.439, 8.747, 14.152], [9.869, 3.977, 13.401], [3.47, 0.291, 14.683], [0.88, 0.612, 17.773], [5.395, 3.433, 17.898], [4.6, 9.337, 16.725], [0.576, 4.866, 12.31], [5.908, 0.734, 16.113], [7.574, 2.365, 14.691], [4.823, 5.608, 13.862], [4.892, 3.147, 15.128], [9.933, 0.028, 13.262], [6.61, 4.209, 14.218], [10.109, 2.22, 13.132], [8.263, 10.242, 11.64], [2.828, 2.92, 16.6], [4.164, 2.314, 20.146], [2.95, 4.37, 14.855], [7.966, 8.035, 11.959], [9.787, 2.925, 19.267], [1.593, 2.58, 20.228]]}, "structure_after_r2SCAN": {"cell_angstrom": [10.5, 10.5, 29.0], "elements": "Si Si O O O O O Si O O Si O O O Si O O O Si O O Si Si O O O O Si O O O O Si O Si O Si O Si O O O O O Si O Si Si Si O O Si Si O O O O O O Si O O O O O Si O Si Si O Si O O O O Hf O Hf Hf Hf O O O O O O Hf Hf Hf O O O Hf Hf Hf O O O O O Hf O O O O Hf Hf O O Hf O Hf O O O Hf Hf O O O Hf Hf O O Hf O Hf Hf O Hf O Hf O O O O O O O O O O O O Nb Ho Nb O O O Ho O O O O O Ho Ho O O O O Ho Ho O O", "tags": "0001110101000000110010010001101100011110110111111000000001011011000101102221221221121121121221121121222211112222121212121211112221221111111122221111111111111111111111", "positions_angstrom": [[7.484, 8.54, 6.113], [7.099, 0.85, 6.102], [1.597, 6.34, 5.771], [6.814, 9.013, 16.672], [5.748, 3.777, 11.935], [6.576, 0.184, 9.585], [4.735, 9.194, 8.78], [2.686, 10.171, 11.159], [6.748, 2.186, 5.236], [1.458, 10.075, 12.167], [2.865, 2.581, 6.238], [6.34, 3.605, 7.346], [8.898, 7.745, 6.16], [1.711, 3.65, 5.802], [1.023, 4.974, 6.413], [5.766, 0.5, 7.002], [3.101, 4.74, 11.977], [8.118, 4.433, 12.078], [5.43, 6.338, 5.877], [4.28, 2.982, 5.598], [7.72, 2.291, 10.499], [6.027, 9.98, 8.252], [9.657, 0.68, 7.932], [9.658, 7.557, 15.919], [5.428, 6.012, 7.492], [2.886, 7.628, 7.728], [1.308, 4.886, 8.015], [4.142, 3.509, 11.682], [1.354, 6.355, 10.358], [9.919, 5.189, 6.221], [8.121, 10.772, 14.424], [2.089, 6.83, 13.025], [6.574, 5.019, 8.129], [10.076, 2.051, 8.726], [5.82, 3.424, 5.805], [1.555, 3.141, 9.918], [6.96, 1.405, 14.58], [3.662, 2.288, 12.628], [5.561, 7.308, 14.459], [6.456, 7.503, 5.447], [2.798, 0.928, 10.126], [9.854, 4.688, 9.572], [7.07, 8.876, 7.661], [6.194, 6.479, 15.745], [7.149, 3.753, 10.979], [6.685, 4.683, 9.709], [1.791, 5.814, 11.828], [4.298, 0.889, 13.266], [7.966, 0.676, 10.256], [3.097, 2.569, 7.838], [2.08, 8.963, 5.642], [1.762, 10.338, 6.472], [2.645, 7.499, 6.123], [8.332, 1.097, 7.122], [2.472, 10.2, 7.916], [7.482, 9.965, 5.302], [10.321, 6.966, 8.172], [2.658, 8.863, 10.179], [4.007, 6.961, 5.434], [10.327, 6.31, 9.708], [4.007, 10.21, 12.133], [2.395, 1.121, 5.718], [9.115, 10.443, 9.263], [4.143, 3.143, 10.11], [0.201, 0.15, 6.802], [9.241, 6.435, 7.05], [7.943, 5.784, 7.742], [0.378, 3.617, 8.939], [3.154, 8.936, 8.65], [9.257, 7.068, 10.607], [2.896, 2.374, 9.438], [5.884, 4.93, 5.149], [5.56, 5.028, 21.565], [5.562, 8.529, 21.558], [8.088, 1.535, 21.759], [0.714, 10.073, 16.798], [8.085, 8.533, 21.756], [4.304, 1.528, 23.142], [4.208, 1.062, 19.713], [9.553, 5.031, 23.154], [2.834, 8.526, 21.749], [8.152, 5.464, 17.354], [2.596, 9.192, 16.594], [0.313, 1.542, 21.561], [0.548, 4.591, 14.816], [1.431, 6.95, 19.973], [4.305, 5.027, 23.148], [6.516, 7.158, 17.633], [7.842, 10.11, 18.299], [5.594, 3.281, 23.522], [4.615, 7.793, 17.792], [0.309, 5.029, 21.571], [9.554, 8.532, 23.143], [4.88, 4.71, 19.502], [8.221, 4.749, 19.228], [3.154, 3.274, 23.577], [9.145, 10.092, 16.737], [6.935, 7.921, 13.779], [0.345, 10.283, 23.505], [8.651, 5.285, 14.498], [1.722, 10.279, 22.038], [0.312, 8.528, 21.56], [2.838, 1.532, 21.752], [3.155, 10.277, 23.563], [8.098, 8.24, 18.777], [0.466, 1.63, 19.387], [10.093, 8.145, 19.613], [4.585, 8.534, 14.741], [8.404, 6.787, 23.576], [9.557, 1.533, 23.145], [5.564, 1.539, 21.563], [1.718, 3.279, 22.051], [2.647, 6.726, 15.764], [5.593, 10.28, 23.51], [4.091, 1.235, 17.717], [6.97, 6.781, 22.047], [0.944, 5.04, 19.375], [8.085, 5.032, 21.768], [0.681, 9.982, 14.844], [3.155, 6.782, 23.573], [2.562, 7.25, 17.643], [6.972, 10.283, 22.046], [6.124, 10.618, 19.301], [9.394, 8.642, 13.377], [9.798, 5.684, 16.162], [6.894, 3.491, 19.976], [4.302, 8.526, 23.137], [1.717, 6.776, 22.05], [8.406, 10.282, 23.574], [8.409, 8.891, 15.141], [0.344, 6.784, 23.522], [6.97, 3.283, 22.053], [9.541, 10.416, 19.436], [6.505, 6.127, 19.422], [0.826, 5.708, 17.519], [0.747, 8.441, 18.07], [3.191, 5.561, 18.824], [2.119, 10.792, 19.85], [9.539, 6.22, 19.687], [5.899, 1.083, 13.356], [8.406, 3.281, 23.581], [5.593, 6.78, 23.514], [0.346, 3.278, 23.524], [2.834, 5.028, 21.765], [4.51, 2.879, 16.571], [2.425, 8.701, 14.285], [9.802, 4.118, 13.386], [3.61, 0.459, 14.647], [0.851, 1.366, 17.517], [5.425, 4.113, 17.623], [4.685, 9.938, 16.457], [0.496, 4.887, 12.178], [6.078, 1.284, 15.971], [7.65, 2.837, 14.42], [4.895, 6.112, 13.617], [4.858, 3.629, 14.85], [10.117, 0.226, 13.086], [6.604, 4.658, 14.02], [10.148, 2.372, 13.161], [8.322, 10.41, 11.615], [2.878, 3.594, 16.421], [4.181, 2.945, 19.846], [2.917, 4.987, 14.62], [8.088, 8.236, 11.887], [9.814, 3.512, 19.052], [1.63, 3.217, 19.972]]}, "notes_on_the_results": {"known_limit": "Where our DFT code holds a lanthanide's 4f shell in the core, it uses pslibrary's PAW files with an added f projector. That projector was set by agreement with VASP, so a repeat in VASP isn't wholly independent. "}, "run_times": ["melt and quench of 2 cells with the learned potential PET-MAD, 64 runs (166 atoms): 2,017 to 4,886 s each on 4 vCPUs (AMD EPYC, Intel Xeon).", "r²SCAN relaxation in our DFT code, 128 runs (166 atoms): 128 to 1,450 s each on 16 vCPUs (AMD EPYC, Intel Xeon).", "HSE06 single point in our DFT code, 4 runs (166 atoms): 413 to 630 s each on 16 vCPUs (AMD EPYC)."]}